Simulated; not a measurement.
{"material": "amorphous Ta₀.₉Al₀.₁O₂.₄ on GaAs", "family": "amorphous insulators on silicon, germanium and other cubic channels", "design": {"channel": "GaAs", "host": "Ta", "guest": "Al", "share": 0.1, "nitrogen": 0}, "what": "one cell of amorphous Ta₀.₉Al₀.₁O₂.₄", "formula": "Al3Ta27O72", "method": "Quenched from the melt with the learned potential PET-MAD, which also gave the vibrations, and relaxed with its cell in r²SCAN (our DFT code). The gap with vibrations is from one snapshot, so its difference from the gap at rest is noisy. A gap is at Γ. It passes over one filled level for every 20 anions, and up to as many empty ones that are spread over fewer than ten atoms. The optical permittivity is from r²SCAN in VASP.", "check_against_measurements": {"summary": "This method failed its check, against internal photoemission from one group on 12 channels and photoemission from seven groups on silicon. Between channels, a change in the insulator's conduction edge over the channel's valence edge was 0.68 eV off (root mean square), where 0.5 was allowed and predicting no change gives 0.70. A change of insulator was 0.69 eV off for electrons, against 0.64, and 0.87 for holes, against 0.92. Without silica, both were about twice as far off as predicting no change. Against internal photoemission, the conduction edges of insulators other than silica lay 0.5 eV too low on silicon, on average, and 0.5 eV too high on germanium. Barriers for holes were 0.7 eV too high on average, and Al₂O₃'s and HfO₂'s on silicon 0.9 to 2.3 eV too high. Nine of the alloy channels weren't compared, SiGe among them. The channel's gap, which the barrier for electrons subtracts, is unchecked, as are the density, the permittivity and the bonds.", "properties": {}}, "caveats": ["By our own rule, a cell is partly crystallised if its cations' strongest Bragg peak is over half a perfect crystal's. Glassy ones have 0.15 to 0.4 of it, and some lie between.", "The hybrid's gaps of these glasses can miss those of real films by about 2 eV either way. Silica's is 9.9 eV against a measured 8.9 (Afanas'ev and Stesmans, 2000)."], "quench_ps": 13.8, "partly_crystallised": false, "density_g_cm3": 6.561, "optical_permittivity_zz": 3.594, "gap_ev": {"r2scan": 3.985, "hse06": 5.058, "dielectric_dependent_pbe0": 6.09, "dielectric_dependent_pbe0_with_vibrations": 6.039}, "cations": {"Al": {"anions_around": 4.0, "median_bond_angstrom": 1.761}, "Ta": {"anions_around": 5.444, "median_bond_angstrom": 1.931}}, "largest_force_left_ev_angstrom": 0.063, "structure_from_learned_potential": {"lattice_angstrom": [[11.613, 0.0, 0.0], [0.0, 11.613, 0.0], [0.0, 0.0, 11.613]], "sites_fractional": [["Al", 0.6033, 0.38, 0.8789], ["O", 0.5356, 0.3916, 0.0135], ["Ta", 0.0496, 0.9714, 0.7817], ["O", 0.3027, 0.5261, 0.0616], ["Ta", 0.3082, 0.6151, 0.2185], ["O", 0.9241, 0.5239, 0.4031], ["O", 0.2928, 0.6268, 0.3749], ["Ta", 0.2475, 0.6374, 0.5368], ["O", 0.1175, 0.829, 0.1569], ["O", 0.7939, 0.2321, 0.3341], ["O", 0.5884, 0.8025, 0.5276], ["Ta", 0.2764, 0.8087, 0.7979], ["O", 0.5474, 0.7924, 0.3031], ["O", 0.2278, 0.9483, 0.7016], ["O", 0.7092, 0.6355, 0.4017], ["Ta", 0.044, 0.7064, 0.0791], ["Ta", 0.4198, 0.8964, 0.2793], ["Ta", 0.2183, 0.2738, 0.2319], ["Al", 0.7708, 0.3135, 0.2095], ["Ta", 0.7427, 0.8814, 0.8112], ["O", 0.8651, 0.5066, 0.8589], ["O", 0.1188, 0.3967, 0.2681], ["O", 0.6455, 0.148, 0.5298], ["O", 0.3247, 0.7027, 0.911], ["O", 0.7439, 0.9203, 0.9703], ["O", 0.1503, 0.1222, 0.2343], ["O", 0.2277, 0.0626, 0.5044], ["O", 0.3752, 0.4983, 0.806], ["O", 0.2191, 0.6882, 0.6989], ["Ta", 0.9663, 0.7833, 0.5254], ["O", 0.7358, 0.3887, 0.4802], ["O", 0.3608, 0.7605, 0.1863], ["Ta", 0.784, 0.2235, 0.4936], ["Ta", 0.3507, 0.3383, 0.7728], ["O", 0.1994, 0.4844, 0.5323], ["O", 0.9514, 0.9843, 0.1766], ["O", 0.8989, 0.3935, 0.1921], ["Ta", 0.6, 0.1204, 0.1175], ["Ta", 0.1039, 0.9682, 0.253], ["O", 0.8493, 0.2689, 0.6427], ["Ta", 0.822, 0.9076, 0.1142], ["O", 0.0944, 0.0753, 0.9039], ["O", 0.7113, 0.946, 0.6543], ["Ta", 0.9919, 0.5009, 0.2577], ["O", 0.4775, 0.998, 0.1784], ["O", 0.1215, 0.8433, 0.8561], ["O", 0.5886, 0.9649, 0.8306], ["O", 0.6332, 0.7442, 0.7696], ["O", 0.4108, 0.6142, 0.5802], ["Ta", 0.7871, 0.5355, 0.5062], ["O", 0.3471, 0.3125, 0.1513], ["O", 0.2634, 0.9361, 0.2915], ["O", 0.0531, 0.9642, 0.4029], ["O", 0.7635, 0.7893, 0.2071], ["O", 0.686, 0.9531, 0.409], ["Ta", 0.2569, 0.5517, 0.9169], ["O", 0.0121, 0.9038, 0.6227], ["O", 0.2994, 0.1946, 0.8496], ["O", 0.1083, 0.6185, 0.955], ["Ta", 0.3258, 0.9548, 0.566], ["Ta", 0.8645, 0.3559, 0.7823], ["O", 0.722, 0.2236, 0.0963], ["O", 0.2882, 0.8138, 0.507], ["O", 0.6591, 0.5905, 0.6175], ["O", 0.8333, 0.4808, 0.6622], ["O", 0.9323, 0.6205, 0.1616], ["O", 0.2857, 0.2887, 0.3765], ["O", 0.656, 0.4112, 0.2255], ["Ta", 0.0603, 0.0999, 0.5251], ["O", 0.5305, 0.2215, 0.22], ["Ta", 0.4612, 0.0527, 0.8364], ["Al", 0.2205, 0.3362, 0.5044], ["O", 0.3597, 0.9451, 0.884], ["Ta", 0.509, 0.3833, 0.1689], ["O", 0.6398, 0.5216, 0.838], ["Ta", 0.7606, 0.6014, 0.7695], ["O", 0.8913, 0.9645, 0.8057], ["O", 0.0928, 0.6969, 0.4841], ["O", 0.505, 0.2971, 0.7925], ["Ta", 0.6999, 0.7921, 0.3572], ["O", 0.8658, 0.8152, 0.4071], ["O", 0.4163, 0.8133, 0.6989], ["Ta", 0.5326, 0.7055, 0.6384], ["O", 0.4386, 0.5161, 0.2342], ["O", 0.204, 0.3906, 0.8625], ["O", 0.7069, 0.0104, 0.1729], ["O", 0.7347, 0.3059, 0.8558], ["O", 0.8993, 0.1066, 0.4954], ["O", 0.9967, 0.29, 0.8511], ["O", 0.1399, 0.2648, 0.0625], ["Ta", 0.6036, 0.99, 0.5413], ["O", 0.4538, 0.9675, 0.4406], ["O", 0.5194, 0.1258, 0.9737], ["Ta", 0.1388, 0.2329, 0.9122], ["O", 0.4598, 0.037, 0.6549], ["O", 0.1377, 0.6044, 0.1986], ["O", 0.0662, 0.1104, 0.6844], ["O", 0.3082, 0.3061, 0.6253], ["O", 0.831, 0.7427, 0.8244], ["O", 0.9277, 0.8037, 0.0304], ["O", 0.0914, 0.2525, 0.4952], ["O", 0.8694, 0.6782, 0.5977]]}, "structure_after_r2scan": {"lattice_angstrom": [[11.51, -0.07, -0.059], [-0.07, 11.417, -0.593], [-0.059, -0.593, 11.816]], "sites_fractional": [["Al", 0.6043, 0.376, 0.8766], ["O", 0.5567, 0.3882, 0.0168], ["Ta", 0.0429, 0.979, 0.7745], ["O", 0.3154, 0.527, 0.0482], ["Ta", 0.3139, 0.6014, 0.2141], ["O", 0.922, 0.5163, 0.3979], ["O", 0.298, 0.5936, 0.3676], ["Ta", 0.2489, 0.6309, 0.5247], ["O", 0.1123, 0.8192, 0.1564], ["O", 0.8064, 0.23, 0.3379], ["O", 0.5632, 0.8132, 0.5431], ["Ta", 0.2629, 0.8153, 0.797], ["O", 0.5425, 0.7888, 0.3087], ["O", 0.2208, 0.9486, 0.7022], ["O", 0.7084, 0.6357, 0.4043], ["Ta", 0.0334, 0.6864, 0.0823], ["Ta", 0.4167, 0.8983, 0.2924], ["Ta", 0.2264, 0.271, 0.2282], ["Al", 0.7839, 0.2995, 0.2142], ["Ta", 0.7349, 0.8973, 0.8144], ["O", 0.8476, 0.5259, 0.8719], ["O", 0.1276, 0.3922, 0.2812], ["O", 0.6507, 0.1522, 0.5311], ["O", 0.311, 0.7094, 0.9027], ["O", 0.7472, 0.9337, 0.977], ["O", 0.151, 0.1171, 0.2107], ["O", 0.227, 0.0538, 0.5201], ["O", 0.3825, 0.4904, 0.8049], ["O", 0.2116, 0.6943, 0.6828], ["Ta", 0.9788, 0.7962, 0.4898], ["O", 0.7395, 0.3951, 0.4896], ["O", 0.348, 0.7543, 0.201], ["Ta", 0.7891, 0.2292, 0.494], ["Ta", 0.3513, 0.3283, 0.7661], ["O", 0.1982, 0.4772, 0.5298], ["O", 0.945, 0.978, 0.1805], ["O", 0.9146, 0.3705, 0.1834], ["Ta", 0.5957, 0.1075, 0.1326], ["Ta", 0.1027, 0.9677, 0.2494], ["O", 0.8637, 0.2894, 0.6387], ["Ta", 0.8131, 0.8988, 0.1163], ["O", 0.0866, 0.0825, 0.9074], ["O", 0.7069, 0.9555, 0.6644], ["Ta", 0.9973, 0.4916, 0.2578], ["O", 0.4725, 0.9908, 0.1905], ["O", 0.1048, 0.8488, 0.8437], ["O", 0.5871, 0.9852, 0.8408], ["O", 0.6174, 0.753, 0.7845], ["O", 0.4089, 0.6076, 0.5781], ["Ta", 0.7936, 0.5492, 0.5091], ["O", 0.3582, 0.3302, 0.1652], ["O", 0.2598, 0.9441, 0.2977], ["O", 0.0511, 0.9624, 0.3983], ["O", 0.7444, 0.7703, 0.1851], ["O", 0.6957, 0.9327, 0.4255], ["Ta", 0.2599, 0.5526, 0.9116], ["O", 0.0103, 0.922, 0.6073], ["O", 0.2948, 0.1916, 0.8435], ["O", 0.1045, 0.6027, 0.9531], ["Ta", 0.3292, 0.9511, 0.576], ["Ta", 0.8679, 0.3746, 0.7853], ["O", 0.7258, 0.1994, 0.1041], ["O", 0.3022, 0.8063, 0.4973], ["O", 0.6642, 0.6076, 0.6187], ["O", 0.8415, 0.5101, 0.6699], ["O", 0.9284, 0.6056, 0.1688], ["O", 0.2878, 0.2705, 0.373], ["O", 0.6768, 0.409, 0.2305], ["Ta", 0.0592, 0.0962, 0.5371], ["O", 0.5369, 0.2261, 0.2301], ["Ta", 0.4535, 0.0703, 0.8507], ["Al", 0.2253, 0.3263, 0.5012], ["O", 0.3506, 0.9574, 0.8853], ["Ta", 0.5286, 0.3876, 0.1688], ["O", 0.6213, 0.5161, 0.8286], ["Ta", 0.7428, 0.6088, 0.7778], ["O", 0.885, 0.9787, 0.8039], ["O", 0.1019, 0.6961, 0.4585], ["O", 0.5013, 0.2713, 0.8044], ["Ta", 0.7025, 0.7799, 0.3394], ["O", 0.8775, 0.801, 0.3679], ["O", 0.4044, 0.8198, 0.7035], ["Ta", 0.5238, 0.7129, 0.6439], ["O", 0.4673, 0.5351, 0.2195], ["O", 0.2036, 0.3882, 0.8449], ["O", 0.6997, 0.9975, 0.1943], ["O", 0.7383, 0.3093, 0.8421], ["O", 0.8976, 0.1049, 0.5007], ["O", 0.9909, 0.3103, 0.8649], ["O", 0.1548, 0.2812, 0.057], ["Ta", 0.6055, 0.9933, 0.5494], ["O", 0.4543, 0.9781, 0.4475], ["O", 0.5008, 0.128, 0.0002], ["Ta", 0.1338, 0.2403, 0.9084], ["O", 0.4631, 0.0376, 0.6642], ["O", 0.1396, 0.587, 0.1897], ["O", 0.0687, 0.1262, 0.6976], ["O", 0.3169, 0.2975, 0.6161], ["O", 0.8242, 0.7565, 0.8124], ["O", 0.9169, 0.7798, 0.0337], ["O", 0.0944, 0.2449, 0.5009], ["O", 0.8863, 0.6986, 0.5653]]}, "run_times": ["r²SCAN and HSE06 on the channel's crystal in our DFT code (8 atoms): 46 s on 16 vCPUs (Intel Xeon).", "melt, quench and vibrations of the glass with PET-MAD, 6 runs (102 atoms): 797 to 1,451 s each on 4 vCPUs (AMD EPYC, Intel Xeon).", "r²SCAN relaxation of the glass in our DFT code, 6 runs (102 atoms): 92 to 294 s each on 16 vCPUs (AMD EPYC).", "levels of the glass in our DFT code, once with HSE06 and twice with dielectric-dependent PBE0, 6 runs (102 atoms): 207 to 438 s each on 16 vCPUs (AMD EPYC, Intel Xeon).", "melt and quench of the insulator on the channel with PET-MAD, 10 runs (229 atoms): 661 to 1,435 s each on 16 vCPUs (AMD EPYC, Intel Xeon).", "r²SCAN relaxation of the stack in our DFT code, 10 runs (229 atoms): 190 to 694 s each on 16 vCPUs (AMD EPYC, Intel Xeon)."]}